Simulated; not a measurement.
{"material": "amorphous SiO₂/largely crystalline HfO₂ with an oxide layer of 75% La and 25% Sm", "family": "dipole layers between amorphous silica and largely crystalline hafnia", "design": {"dopant": "La", "codopant": "Sm", "share": 25}, "added_cations_1e14_per_cm2": {"La": 5.44, "Sm": 1.81}, "method": "Learned potentials made this structure. NEP89 quenched the two films, and PET-MAD relaxed them, and then, with every mass set to 25 u, melted the middle of the stack at 5000 K, held it at 3200 K for 4.5 ps, cooled it to 1400 K in 9 ps and then to 100 K, and relaxed it. r²SCAN in our DFT code at 500 eV (PAW, Γ point, dipole correction) then relaxed it for up to 12 steps, towards 0.12 eV/Å. Atoms tagged 0 stayed where the potentials put them, and those tagged 2 moved as one body. The undoped stacks' and crystalline oxides' values were calculated beforehand in our DFT code, with the same PAW files. A threshold shift is the vacuum step of a blank, which is the same stack with a layer of HfO₂, less this stack's. The learned potential is poor for open 4f shells, so it melted Y in place of Sm, and only the DFT relaxation tells the two apart. There Sm is trivalent, with its 4f electrons held in the core, so their levels are left out of the gap.", "check_against_measurements": "This method missed its check: for six elements, differences between mean shifts were 0.32 V off, where 0.25 was allowed and predicting no change gives 0.44. That supports a large change's direction, and not its size. The other quantities are unchecked. No measured shift was compared for Sm.", "limits": "There is no silicon channel, gate metal or fixed charge, and the layer was put at the interface by hand. The potentials have no explicit long-range electrostatics. PET-MAD's energies favour large dipoles more than r²SCAN's do, so it probably exaggerates differences between layers. The slab's free faces can set its gap. The melt's height is fixed by an assumed volume for each oxide, which the added thickness mostly repeats.", "note": "This is one small glass. Its step scatters from glass to glass by 0.6 to 1.2 V, depending on the layer, so only the mean of many is a prediction. A state's shares are as our DFT code divides it among the atoms, and another division would give other shares.", "caution": "Some of these results are doubtful; see the notes after them.", "zero_of_the_shifts": "The blank only adds HfO₂ to HfO₂, which should shift nothing, yet its vacuum step lies 0.26 ± 0.05 V from that of the stack with no layer, for an unknown cause. So the zero of these shifts is unsure by about that much, and those from the blank were mostly more negative than the measured ones.", "threshold_shift_of_all_cells_V": {"mean": -0.629, "standard_error": 0.072, "cells": 127, "mean_from_the_stack_with_no_layer": -0.373}, "r2SCAN": {"vacuum_step_hafnia_less_silica_eV": -1.532, "slab_gap_eV": 4.173, "highest_filled_state_shares": {"O": 0.93, "Si": 0.0, "Hf": 0.01, "La": 0.05, "Sm": 0.01}, "lowest_empty_state_shares": {"O": 0.4, "Si": 0.0, "Hf": 0.6, "La": 0.0, "Sm": 0.0}, "threshold_shift_V": -0.373, "largest_force_left_eV_per_angstrom": 0.096, "dopants": {"La": {"effective_coordination_number": 5.5, "oxygen_bond_angstrom": 2.44, "share_of_its_oxygens_on_Si": 0.5, "share_of_its_oxygens_on_Hf": 0.58}, "Sm": {"effective_coordination_number": 6.07, "oxygen_bond_angstrom": 2.324, "share_of_its_oxygens_on_Si": 0.08, "share_of_its_oxygens_on_Hf": 0.85}}, "Si_O_Si_bridges": 41, "oxygens_on_one_Si": 14, "O_O_bonds": 0}, "structure_from_the_learned_potentials": {"cell_angstrom": [10.5, 10.5, 30.0], "elements": "O O O O O Si O Si O O O O Si O Si O Si O Si O O O O Si O Si Si Si O Si O O O Si O Si Si O Si Si O O Si O O Si O Si O O O O O O O Si Si O O O O Si O O O O O O Si O O Si O Hf O O O O Hf Hf O O Hf O O Hf O O Hf O Hf O O O O O Hf O Hf O O O O O O O Hf O O O Hf Hf Hf O O Hf O Hf Hf O O O Hf Hf Hf O O O O O O Hf Hf Hf O O Hf O O O O O O Hf O La O O O O O O O O La La Sm La Sm La La O O O", "tags": "00010111010101100110000000010110111000000010110111001100010111111011110112222121121122112121222212112222122121122112121222111122211211121111121211111111111111111111", "positions_angstrom": [[1.98, 3.914, 8.236], [7.871, 2.614, 8.354], [5.545, 5.747, 6.858], [4.53, 7.829, 10.379], [4.013, 0.08, 6.278], [0.082, 1.61, 11.446], [5.651, 4.929, 10.927], [1.723, 4.214, 11.571], [9.98, 6.447, 5.476], [3.637, 7.563, 18.742], [4.756, 4.007, 8.626], [6.298, 0.862, 12.653], [0.583, 4.335, 8.966], [6.617, 9.382, 10.633], [3.7, 8.609, 11.563], [0.914, 9.46, 9.215], [7.845, 2.907, 6.739], [0.624, 3.041, 12.049], [1.993, 0.027, 9.768], [8.814, 4.104, 6.218], [8.344, 1.584, 5.903], [6.611, 7.559, 8.535], [1.002, 4.284, 5.822], [5.262, 9.753, 6.894], [1.362, 9.98, 6.702], [8.335, 0.04, 6.426], [10.143, 5.045, 6.317], [6.248, 8.432, 17.251], [5.351, 8.254, 6.27], [0.011, 0.641, 14.155], [0.115, 0.447, 12.545], [2.798, 0.661, 8.529], [1.392, 1.114, 14.821], [6.328, 9.753, 12.213], [1.249, 1.27, 10.408], [9.176, 7.733, 6.115], [5.084, 4.227, 7.056], [10.095, 8.07, 7.411], [2.203, 3.553, 6.648], [0.196, 9.522, 7.767], [6.27, 3.27, 6.488], [4.989, 9.603, 8.481], [5.589, 2.325, 12.418], [9.394, 0.018, 7.681], [8.134, 4.1, 10.481], [4.642, 3.84, 10.231], [2.123, 1.965, 6.343], [3.491, 7.484, 14.129], [8.773, 0.627, 17.021], [5.283, 7.201, 16.816], [6.756, 10.362, 6.765], [8.835, 9.25, 5.497], [2.816, 7.79, 12.645], [7.267, 9.111, 13.329], [10.26, 2.956, 9.138], [2.582, 0.539, 6.93], [6.294, 7.138, 6.988], [2.856, 9.776, 10.866], [7.734, 7.048, 6.307], [3.699, 8.86, 14.993], [7.696, 5.834, 12.517], [7.116, 4.64, 11.655], [2.086, 4.835, 12.992], [3.13, 3.913, 10.8], [9.055, 1.664, 10.824], [10.331, 5.324, 7.919], [5.167, 2.399, 10.836], [0.881, 5.015, 10.407], [8.739, 2.82, 9.703], [4.394, 2.69, 13.473], [3.7, 4.014, 6.24], [5.725, 8.565, 9.514], [8.217, 3.959, 16.084], [1.825, 7.243, 22.996], [5.322, 0.56, 24.524], [0.074, 0.873, 22.697], [5.321, 3.367, 24.462], [10.355, 7.157, 18.745], [8.826, 1.993, 22.991], [6.933, 8.785, 20.462], [6.903, 7.784, 18.64], [1.822, 0.56, 24.519], [3.62, 3.576, 20.257], [5.228, 9.662, 17.566], [5.326, 8.62, 24.47], [5.326, 7.244, 23.0], [2.525, 3.677, 15.572], [2.593, 0.06, 17.422], [3.576, 9.909, 24.095], [3.964, 4.755, 18.505], [0.076, 9.911, 24.093], [0.198, 4.597, 17.079], [3.574, 0.874, 22.704], [8.825, 5.808, 24.521], [5.32, 5.806, 24.524], [7.079, 8.652, 22.519], [1.76, 0.958, 19.116], [0.074, 6.126, 22.702], [8.908, 1.134, 18.871], [5.088, 9.871, 20.361], [1.823, 5.807, 24.517], [3.574, 6.127, 22.701], [1.821, 3.367, 24.456], [7.074, 6.128, 22.708], [5.771, 1.729, 16.48], [3.568, 3.397, 22.506], [0.072, 4.656, 24.086], [5.35, 7.366, 20.812], [0.074, 8.647, 22.516], [8.812, 2.21, 20.845], [0.118, 3.566, 20.417], [3.57, 4.657, 24.088], [5.323, 1.992, 22.995], [2.037, 9.861, 20.235], [1.588, 7.989, 16.913], [7.076, 9.91, 24.1], [10.31, 10.091, 19.116], [1.823, 1.992, 22.988], [5.278, 6.168, 19.008], [1.828, 8.618, 24.465], [8.823, 3.368, 24.46], [0.069, 3.398, 22.503], [3.36, 8.743, 16.961], [3.726, 4.718, 14.334], [0.154, 8.392, 20.265], [0.181, 2.252, 18.835], [7.072, 3.401, 22.509], [7.075, 0.878, 22.71], [8.826, 8.619, 24.473], [3.48, 2.078, 18.85], [1.774, 4.586, 19.986], [7.073, 4.658, 24.093], [7.13, 3.663, 20.361], [3.541, 8.6, 20.485], [6.796, 4.99, 18.353], [8.829, 0.561, 24.521], [6.5, 3.592, 16.811], [1.825, 7.403, 20.914], [6.805, 3.378, 12.676], [7.2, 2.48, 18.691], [1.837, 2.154, 20.868], [3.583, 8.65, 22.514], [5.39, 2.285, 20.784], [8.826, 7.246, 23.001], [4.793, 9.341, 12.494], [9.911, 8.804, 16.779], [9.792, 9.833, 14.741], [7.3, 8.895, 16.151], [2.718, 6.393, 15.088], [4.798, 6.55, 13.778], [8.921, 6.801, 16.02], [5.397, 4.789, 20.55], [8.956, 4.648, 19.994], [8.768, 7.878, 20.87], [7.141, 6.926, 14.441], [3.444, 1.583, 15.58], [5.494, 0.976, 18.901], [0.052, 3.835, 14.978], [8.933, 5.602, 17.816], [1.962, 5.764, 17.73], [7.581, 0.526, 15.046], [9.447, 1.881, 14.389], [7.483, 10.413, 19.551], [5.301, 4.474, 15.554]]}, "structure_after_r2SCAN": {"cell_angstrom": [10.5, 10.5, 30.0], "elements": "O O O O O Si O Si O O O O Si O Si O Si O Si O O O O Si O Si Si Si O Si O O O Si O Si Si O Si Si O O Si O O Si O Si O O O O O O O Si Si O O O O Si O O O O O O Si O O Si O Hf O O O O Hf Hf O O Hf O O Hf O O Hf O Hf O O O O O Hf O Hf O O O O O O O Hf O O O Hf Hf Hf O O Hf O Hf Hf O O O Hf Hf Hf O O O O O O Hf Hf Hf O O Hf O O O O O O Hf O La O O O O O O O O La La Sm La Sm La La O O O", "tags": "00010111010101100110000000010110111000000010110111001100010111111011110112222121121122112121222212112222122121122112121222111122211211121111121211111111111111111111", "positions_angstrom": [[1.98, 3.914, 8.236], [7.871, 2.614, 8.354], [5.545, 5.747, 6.858], [4.524, 7.813, 10.348], [4.013, 0.08, 6.278], [0.097, 1.556, 11.401], [5.644, 4.865, 10.927], [1.758, 4.121, 11.565], [9.98, 6.447, 5.476], [3.867, 7.284, 18.626], [4.756, 4.007, 8.626], [6.392, 0.786, 12.611], [0.583, 4.335, 8.966], [6.646, 9.331, 10.613], [3.701, 8.583, 11.538], [0.914, 9.46, 9.215], [7.845, 2.907, 6.739], [0.624, 2.975, 12.057], [1.999, 0.021, 9.764], [8.814, 4.104, 6.218], [8.344, 1.584, 5.903], [6.611, 7.559, 8.535], [1.002, 4.284, 5.822], [5.262, 9.753, 6.894], [1.362, 9.98, 6.702], [8.335, 0.04, 6.426], [10.143, 5.045, 6.317], [6.453, 8.139, 17.175], [5.351, 8.254, 6.27], [0.086, 0.494, 14.024], [0.23, 0.321, 12.419], [2.798, 0.661, 8.529], [1.382, 1.187, 14.711], [6.355, 9.68, 12.187], [1.269, 1.3, 10.348], [9.176, 7.733, 6.115], [5.084, 4.227, 7.056], [10.095, 8.07, 7.411], [2.203, 3.553, 6.648], [0.196, 9.522, 7.767], [6.27, 3.27, 6.488], [4.989, 9.603, 8.481], [5.68, 2.236, 12.345], [9.394, 0.018, 7.681], [8.155, 4.083, 10.439], [4.66, 3.766, 10.216], [2.123, 1.965, 6.343], [3.606, 7.334, 14.048], [8.979, 0.385, 16.928], [5.534, 6.917, 16.655], [6.756, 10.362, 6.765], [8.835, 9.25, 5.497], [2.864, 7.71, 12.617], [7.26, 8.995, 13.306], [10.26, 2.956, 9.138], [2.582, 0.539, 6.93], [6.294, 7.138, 6.988], [2.836, 9.753, 10.876], [7.734, 7.048, 6.307], [3.857, 8.7, 14.918], [7.733, 5.791, 12.431], [7.131, 4.594, 11.603], [2.171, 4.69, 12.999], [3.149, 3.782, 10.786], [9.065, 1.621, 10.801], [10.331, 5.324, 7.919], [5.24, 2.322, 10.77], [0.917, 4.964, 10.428], [8.75, 2.791, 9.692], [4.467, 2.573, 13.386], [3.7, 4.014, 6.24], [5.722, 8.553, 9.501], [8.391, 3.662, 15.989], [2.031, 6.942, 22.91], [5.528, 0.259, 24.438], [0.28, 0.573, 22.612], [5.527, 3.066, 24.376], [10.578, 6.906, 18.655], [9.031, 1.692, 22.905], [7.147, 8.484, 20.376], [7.1, 7.474, 18.555], [2.028, 0.26, 24.433], [3.792, 3.317, 20.185], [5.424, 9.35, 17.489], [5.532, 8.319, 24.384], [5.532, 6.943, 22.915], [2.769, 3.542, 15.553], [2.811, -0.134, 17.288], [3.781, 9.608, 24.01], [4.146, 4.486, 18.433], [0.282, 9.61, 24.008], [0.398, 4.3, 17.001], [3.78, 0.574, 22.618], [9.031, 5.507, 24.435], [5.526, 5.506, 24.438], [7.284, 8.351, 22.433], [1.939, 0.692, 19.023], [0.28, 5.826, 22.616], [9.104, 0.859, 18.782], [5.316, 9.552, 20.308], [2.029, 5.506, 24.431], [3.78, 5.826, 22.615], [2.027, 3.066, 24.371], [7.28, 5.827, 22.623], [5.886, 1.518, 16.332], [3.774, 3.096, 22.421], [0.278, 4.355, 24.0], [5.556, 7.055, 20.733], [0.28, 8.346, 22.43], [9.013, 1.904, 20.762], [0.306, 3.28, 20.339], [3.776, 4.356, 24.002], [5.529, 1.692, 22.909], [2.298, 9.575, 20.081], [1.777, 7.779, 16.872], [7.282, 9.609, 24.014], [10.535, 9.833, 19.031], [2.029, 1.691, 22.902], [5.466, 5.876, 18.939], [2.034, 8.317, 24.379], [9.029, 3.068, 24.374], [0.275, 3.097, 22.417], [3.537, 8.524, 16.879], [3.908, 4.562, 14.25], [0.368, 8.117, 20.165], [0.369, 1.99, 18.742], [7.278, 3.1, 22.423], [7.28, 0.577, 22.624], [9.032, 8.318, 24.387], [3.628, 1.853, 18.778], [1.958, 4.302, 19.931], [7.278, 4.357, 24.007], [7.317, 3.361, 20.291], [3.758, 8.294, 20.395], [6.951, 4.688, 18.258], [9.035, 0.26, 24.435], [6.659, 3.375, 16.68], [2.035, 7.129, 20.828], [6.863, 3.316, 12.612], [7.415, 2.209, 18.587], [2.01, 1.848, 20.788], [3.789, 8.35, 22.428], [5.591, 2.004, 20.723], [9.032, 6.946, 22.916], [4.798, 9.341, 12.449], [10.097, 8.564, 16.647], [10.018, 9.633, 14.63], [7.521, 8.669, 16.118], [2.895, 6.244, 15.05], [4.887, 6.406, 13.627], [9.111, 6.577, 15.88], [5.59, 4.503, 20.477], [9.132, 4.359, 19.98], [8.987, 7.583, 20.786], [7.251, 6.761, 14.393], [3.556, 1.393, 15.451], [5.66, 0.706, 18.789], [0.233, 3.523, 14.89], [9.109, 5.36, 17.742], [2.176, 5.488, 17.569], [7.681, 0.315, 15.004], [9.435, 1.654, 14.206], [7.724, 10.091, 19.456], [5.544, 4.331, 15.397]]}, "notes_on_the_results": {"known_limit": "Where our DFT code holds a lanthanide's 4f shell in the core, it uses pslibrary's PAW files with an added f projector. That projector was set by agreement with VASP, so a repeat in VASP isn't wholly independent. "}, "run_times": ["melt and quench of 2 cells with the learned potential PET-MAD, 64 runs (164 atoms): 2,258 to 6,462 s each on 4 vCPUs (AMD EPYC, Intel Xeon).", "r²SCAN relaxation in our DFT code, 128 runs (164 atoms): 135 to 974 s each on 16 vCPUs (AMD EPYC, Intel Xeon).", "HSE06 single point in our DFT code, 4 runs (164 atoms): 419 to 680 s each on 16 vCPUs (AMD EPYC, Intel Xeon)."]}